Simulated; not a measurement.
{"formula": "Ti4Nb4Ru", "space_group": "Fmmm", "property": "electric field gradients and quadrupole couplings", "method": {"name": "r²SCAN", "program": "dft", "known_error": "In our tests on 74 crystals, 83 quadrupole couplings of various elements lay typically 10% from the measured ones, and within 25% four times in five, though small ones can be far off."}, "notes": ["The gradients are for atoms at rest. Vzz is the tensor's principal value of largest size. A coupling is the size of eQVzz/h, for the isotope's tabulated quadrupole moment Q (Stone, IAEA, INDC(NDS)-0833, 2021). A site's number counts its element's sites in the structure's order."], "caution": "Some of these results are doubtful; see the notes after them.", "values": {"sites": {"Ti1": {"Vzz_1e21_V_per_m2": 0.64, "asymmetry": 0.6, "isotope": "49Ti", "quadrupole_coupling_size_MHz": 3.84, "highest_NQR_line_MHz": 0.792}, "Ti2": {"Vzz_1e21_V_per_m2": 0.41, "asymmetry": 0.72, "isotope": "49Ti", "quadrupole_coupling_size_MHz": 2.44, "highest_NQR_line_MHz": 0.494}, "Nb": {"Vzz_1e21_V_per_m2": -4.53, "asymmetry": 0.88, "Vzz_axis": "at 79° to its shortest bond (to Nb)", "isotope": "93Nb", "quadrupole_coupling_size_MHz": 35.1, "highest_NQR_line_MHz": 5.46}, "Ru": {"Vzz_1e21_V_per_m2": 2.62, "asymmetry": 0.55, "isotope": "101Ru", "quadrupole_coupling_size_MHz": 29.1, "highest_NQR_line_MHz": 8.29}}}, "structure": {"cell": {"a": 4.437, "b": 9.833, "c": 13.946}, "sites": [["Ti", "8h", 0, 0.3482, 0], ["Ti", "8i", 0, 0, 0.3245], ["Nb", "16m", 0, 0.169, 0.1602], ["Ru", "4a", 0, 0, 0]], "relaxed_in": "r²SCAN", "starting_structure": "a calculated one from the Alexandria database"}, "ground_state": {"method": "r²SCAN", "program": "dft", "energy_above_hull_meV_per_atom": 51, "magnetic_order": "none"}, "notes_on_the_results": {"notes": ["By Löwdin's projections, Nb's d orbitals hold 4.50 electrons, and dxy + dx²−y² − (dxz + dyz)/2 − dz² is +0.18, with z along the axis of Vzz. These counts move charge from anions to cations, so they compare only between sites with like neighbours, and to about 0.03 electron. A positive imbalance makes Vzz more positive, but uneven p orbitals, which aren't counted, often outweigh it.", "At Ti1, Ti2 and Ru, a coarser mesh of k-points may change the gradient by up to a quarter, or by 0.04 × 10²¹ V/m² where it is small.", "Where the asymmetry is near 1, Vzz's sign and axis say little."]}, "run_times": {"this_property": ["r²SCAN single point with electric field gradients, 2 runs (9 atoms): 15 s (1,372 k-points) and 29 s (3,000 k-points) on 16 vCPUs (AMD EPYC).", "r²SCAN single point (9 atoms, 648 k-points): 39 s on 4 vCPUs (AMD EPYC).", "Together these used 14 vCPU-minutes."]}}